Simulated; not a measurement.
{"step": "HCN* → CH* + N*", "face": "tetragonal MoSi₂(110)", "about": "Part of a network of reactions for the thermal atomic layer deposition of MoSi2 on itself. The slab was cut from the crystal at rev-vdW-DF2's lattice (a = 3.215, c = 7.867 Å), and is 6.8 Å thick, with its lowest 50% of atoms held and Mo and Si outermost. In rev-vdW-DF2 its surface energy is 8% above that of the lowest face that was tried, (112), at chemical potentials midway between those of the film's equilibria with its two neighbouring solids. In rev-vdW-DF2's tests of this slab with Cl, CO and an adatom, a finer k-mesh than the energies' moved an energy of adsorption by up to 0.005 eV (0.2%), a wider cell (where the site was the same) by 0.007 eV (0.3%), and more held layers by 0.04 eV (2.1%), where the percentages are of those energies' mean size. The film is taken to be this form of the crystal, though it may grow in another, or be amorphous.", "method": "Plane-wave PAW DFT in our DFT code. rev-vdW-DF2 made the structures and vibrations, from starts that learned potentials proposed, and r²SCAN+rVV10, optB88-vdW and RPBE are single points on those structures. optB88-vdW is close kin to rev-vdW-DF2, so their agreement shows little, and RPBE has no dispersion, so it binds large fragments too weakly. A star marks what is adsorbed. Each fragment is alone in its cell on a clean face, where a film that grows is crowded and rough. Energies are electronic, with no zero-point energy unless they say so. The slab is Mo28Si56, with its lowest 42 atoms held, in a cell of 1.25 nm² by 22.5 Å, with a dipole correction. Its k-mesh is 2×2 shifted for structures and 3×3 for energies, which are extrapolated from a Gaussian smearing of 0.2 eV. Each energy had a search for lower electronic states. rev-vdW-DF2's also tested for a magnet, and the other methods have spin only where it found one. Wavenumbers are with the slab held still, so by the reduced mass the stretch of a bond to one of its atoms is too low, by up to about half where that atom is much the lighter. Reactants and products are each at their lowest found, and apart, from runs that aren't among those timed here. Free molecules and solids were relaxed in rev-vdW-DF2 too, in cells and meshes of their own, and each method has one cutoff for them and the slab. Atoms count as bonded within 1.22 times the sum of their covalent radii plus 0.1 Å, and hollows of different stacking aren't told apart.", "search": "The learned potential PET-MAD began 18 scans and 40 guesses with the bonds half made, and refined the lowest, which it also tried at 24 other places. Another learned potential climbed from 32 copies of the lowest tops. DFT tried 4 of the lowest paths, and a lower one may exist. Moves between sites and conformers are taken to be faster than the step. One calculator jumped between all these structures, which is the likely cause of any warning on its trajectory's energy.", "known_errors": ["Against 15 barriers of small molecules on Ru, Rh, Ir and NiAl, derived from measurements (three are those of functionals that match molecular beams, one of them RPBE), the mean absolute error was 0.41 eV (46% of the mean size) in rev-vdW-DF2, 0.50 (55%) in r²SCAN+rVV10, 0.35 (39%) in optB88-vdW and 0.16 (18%) in RPBE. On average rev-vdW-DF2 put the 7 from the gas 0.56 eV (77%) too low, the 5 splittings on the surface 0.29 eV (31%) too low and the 3 recombinations 0.28 eV (22%) too high. In rev-vdW-DF2, 29 differences between them of over 0.2 eV (0.87 on average) were 58% off, and 86% had the right sign. So rev-vdW-DF2 missed our pass mark (0.2 eV and 25%, with differences under 50% off and 85% right in sign). RPBE met it. Trends between faces are barely tested. No measured case had a halogen, a precursor or a large ligand, or was on Mo or a silicide.", "A random 162 steps were searched again on PET-MAD alone, about three times as hard and from another seed. In rev-vdW-DF2 its top was over 0.1 eV lower (about 14% of a typical barrier) in 24, and that much higher in 11. Only 10 of the lower ones were converged saddles that lead to the products, and those were at most 0.5 eV lower.", "As a test of the program alone, VASP made r²SCAN+rVV10 single points on the same structures for 1099 steps of smaller fragments without spin. Its barriers differed from our DFT code's by a mean 0.004 eV (0.6% of their mean size), and by at most 0.03."], "outcome": "The top is a saddle that was converged on DFT's forces, with a negative curvature along its mode. DFT relaxations from its two sides gave the structures before and after it. Those could stop at 0.05 eV/Å, so either may be a shelf and no true minimum.", "top_above_the_reactants_eV": {"rev-vdW-DF2": 1.34, "r²SCAN+rVV10": 1.44, "optB88-vdW": 1.33, "RPBE": 1.39, "range": "0.11 eV, 8% of their mean size (0.11 eV without RPBE)"}, "top_above_the_free_molecule_eV": {"rev-vdW-DF2": -0.88, "r²SCAN+rVV10": -0.95, "optB88-vdW": -0.82, "RPBE": -0.08, "range": "0.87 eV, 127% of their mean size (0.13 eV without RPBE)", "signs": "agree"}, "reaction_energy_eV": {"rev-vdW-DF2": -1.21, "r²SCAN+rVV10": -1.55, "optB88-vdW": -1.26, "RPBE": -1.07, "range": "0.48 eV, 38% of their mean size (0.34 eV without RPBE)", "signs": "agree"}, "rates": {"about": "By transition-state theory, at kT/h over the highest in free energy of the top and the two sides, with no tunnelling, diffusion or count of equivalent paths. Where two fragments meet, a constant is per site, and is to be multiplied by both coverages. The adsorbate's atoms vibrate harmonically on a rigid slab, with imaginary modes and those under 50 cm⁻¹ raised to that, which understates the entropy of what is loosely bound.", "°C": [200, 300, 400], "forward": {"rev-vdW-DF2_zero_point_change_to_the_top_eV": -0.1, "rev-vdW-DF2_prefactor_over_the_top_at_300_°C_per_s": "1.7e+13", "log10_rate_constant_per_s": {"rev-vdW-DF2": [-0.2, 2.2, 4.0], "r²SCAN+rVV10": [-1.2, 1.4, 3.3], "optB88-vdW": [0.0, 2.4, 4.1], "RPBE": [-0.7, 1.8, 3.6], "range": [1.2, 1.0, 0.8], "range_without_RPBE": [1.2, 1.0, 0.8]}}, "backward": {"rev-vdW-DF2_zero_point_change_to_the_top_eV": -0.05, "rev-vdW-DF2_prefactor_over_the_top_at_300_°C_per_s": "9.7e+12", "log10_rate_constant_per_s": {"rev-vdW-DF2": [-13.7, -9.0, -5.7], "r²SCAN+rVV10": [-18.4, -12.9, -9.0], "optB88-vdW": [-14.1, -9.3, -6.0], "RPBE": [-12.8, -8.2, -5.0], "range": [5.6, 4.7, 4.0], "range_without_RPBE": [4.7, 3.9, 3.3]}}, "from_the_gas": {"about": "Of an ideal gas that is trapped at every collision, and then either leaves or takes this step, on 15 sites a nm².", "collisions_per_site_and_s_at_10_Pa": [16000.0, 14000.0, 13000.0], "log10_chance_per_collision": {"rev-vdW-DF2": [0.0, 0.0, 0.0], "r²SCAN+rVV10": [0.0, 0.0, 0.0], "optB88-vdW": [0.0, 0.0, 0.0], "RPBE": [-3.0, -3.2, -3.2], "range": [3.0, 3.2, 3.2], "range_without_RPBE": [0.0, 0.0, 0.0]}}}, "in_rev-vdW-DF2": {"apart": {"HCN*": "C to 1 Mo and 1 Si; N to 1 Mo and 1 Si", "CH*": "C to 2 Mo and 2 Si", "N*": "N to 2 Mo and 2 Si"}, "along_the_path": {"before": {"eV_against_the_top_on_the_structures_mesh": -0.67, "parting_C1–N3_Å": 1.46, "bonded": "C to 1 Mo and 2 Si; N to 1 Mo and 1 Si"}, "top": {"eV_against_the_top_on_the_structures_mesh": 0.0, "parting_C1–N3_Å": 2.06, "bonded": "C to 1 Mo and 2 Si; N to 1 Mo and 1 Si"}, "after": {"eV_against_the_top_on_the_structures_mesh": -1.39, "parting_C1–N3_Å": 3.02, "bonded": "C to 1 Mo and 2 Si; N to 2 Mo and 2 Si"}}, "at_the_top": {"bonds_to_the_slab_Å": {"C1–Si(s)": [1.86, 2.34], "C1–Mo(s)": [2.08], "N3–Si(s)": [1.77], "N3–Mo(s)": [1.93]}, "own_bonds_Å": {"C1–H2": 1.1}, "bader_charge_e": -2.37, "bader_charges_e": {"C1": -1.08, "H2": 0.09, "N3": -1.37}, "work_function_eV": {"clean": 4.45, "with_it": 4.55}, "d_band_centre_of_the_bonded_atoms_when_clean_eV": -0.11, "largest_move_of_a_slab_atom_Å": 0.25, "wavenumbers_cm-1": "413i 180 406 500 562 585 716 780 3037", "structure_Å": "C1 0.00 0.00 1.33; H2 -0.14 0.04 2.42; N3 0.66 -1.95 1.24; Si(s) 1.72 -1.05 0.14; Si(s) -1.14 -0.71 0.04; Mo(s) 0.76 1.36 -0.04; Mo(s) -0.13 -3.17 -0.03"}}, "notes": ["No barrier was sought between the gas and its adsorbed state."], "run_times": ["a search for a fragment's poses with the learned potential PET-MAD (87 atoms): 211 s on 16 vCPUs (Intel Xeon).", "a search for a step's saddles with the learned potential PET-MAD (87 atoms): 1,328 s on 16 vCPUs (Intel Xeon).", "rev-vdW-DF2 search for a saddle and its ends in our DFT code, with the learned potential PET-MAD choosing the steps, 2 runs (87 atoms): 641 to 648 s each on 16 vCPUs (AMD EPYC, Intel Xeon).", "rev-vdW-DF2 relaxation of a slab in our DFT code (84 atoms): 23 s on 16 vCPUs (AMD EPYC).", "rev-vdW-DF2 single point on a slab in our DFT code, with a search for lower electronic states, 3 runs (84 to 87 atoms): 35 to 488 s each on 16 vCPUs (AMD EPYC, Intel Xeon).", "r²SCAN+rVV10 single point on a slab in our DFT code, with a search for lower electronic states, 2 runs (84 to 87 atoms): 187 to 251 s each on 16 vCPUs (Intel Xeon).", "optB88-vdW single point on a slab in our DFT code, with a search for lower electronic states, 2 runs (84 to 87 atoms): 39 to 63 s each on 16 vCPUs (AMD EPYC, Intel Xeon).", "RPBE single point on a slab in our DFT code, with a search for lower electronic states, 2 runs (84 to 87 atoms): 48 to 101 s each on 16 vCPUs (Intel Xeon).", "searches for saddles and their ends with a learned potential, and not DFT (87 atoms): 14 s on one shared H100.", "rev-vdW-DF2 force constants of an adsorbate by finite differences in our DFT code (87 atoms): 240 s on 16 vCPUs (AMD EPYC)."]}